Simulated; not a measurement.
{"formula": "C11H13N3O3", "space_group": "P-1", "property": "relaxed structure and formation energy", "method": {"name": "r²SCAN+rVV10", "program": "dft", "known_error": "On molecular and organic crystals with hydrogen in our tests, none with a Hubbard U, it put 14 formation energies 0.1 eV per atom below their measured enthalpies, and made volumes 5% too small, on average. Its competing phases and elements may have used any of our builds. Put on one zero, their energies agreed within 0.13 meV per atom in nine of ten, but about one magnetic run in fifty ended in another state."}, "notes": ["The hull is built from a list of measured and predicted phases of these elements, in the same method. Most of those were relaxed by a learned potential and then loosely by DFT, which in a few left the potential's cell as it was.", "The formation energy leaves out zero-point energy, which matters with so much hydrogen.", "The cohesive energy is relative to free atoms, and not to free molecules.", "An organic compound can lie far above the hull and still keep, since its bonds change only over high barriers.", "The groups are judged by their atoms' distances, and leave out bonds to metals.", "A label such as C1 counts that element's sites, in the structure's order.", "The formation energy is relative to graphite, H₂ molecules, O₂ molecules and N₂ molecules.", "Our list of phases has no other structure of this formula, so none was compared.", "In a crystal of molecules, the gap in r²SCAN+rVV10 was typically 35 to 45% narrower than by G₀W₀ in our tests."], "values": {"formation_energy_eV_per_atom": -0.245, "energy_above_hull_meV_per_atom": 203, "cohesive_energy_eV_per_atom": 4.85, "band_gap_eV": 4.17, "gap_is_direct": true, "least_direct_gap_eV": 4.17, "density_g_per_cm3": 1.44, "volume_Å3_per_atom": 9.06, "magnetic_order": "none", "covalent_groups_of_non_metals_per_formula_unit": {"C11H11N3O2": 1, "H2O": 1}, "dimensions_of_bonding": 0, "is_polar": false, "nearest_neighbours_Å": {"H–O": 0.98, "C–H": 1.08, "C–O": 1.23, "N–N": 1.29, "C–N": 1.35, "C–C": 1.39}, "neighbours": {"C1, C2, C5, C8 and C9": "1 H at 1.08 to 1.09 Å and 2 C at 1.39 Å (C–C–C 119 to 120°)", "C3": "2 H at 1.09 Å (107° apart), 1 N at 1.45 Å and 1 C at 1.50 Å (N–C–C 115°)", "C4": "3 C (2 at 1.39 and 1 at 1.50 Å)", "C6": "2 O at 1.23 and 1.31 Å (125° apart) and 1 C at 1.46 Å", "C7": "3 H at 1.09 Å and 1 C at 1.48 Å", "C10 and C11": "1 N at 1.35 to 1.36 Å and 2 C at 1.39 to 1.48 Å", "H1, H3, H4, H5, H6, H8, H10, H11, H12 and H13": "1 C at 1.08 to 1.09 Å", "H2": "1 O at 1.04 Å, facing 1 O at 1.47 Å (O–H···O 172°)", "H7": "1 O at 0.98 Å, facing 1 O at 1.73 Å (O–H···O 161°)", "H9": "1 O at 0.99 Å, facing 1 N at 1.81 Å (O–H···N 176°)", "O1": "2 H at 0.98 and 0.99 Å (105° apart)", "O2": "1 H at 1.04 Å and 1 C at 1.31 Å", "O3": "1 C at 1.23 Å", "N1": "1 N at 1.35 Å and 2 C at 1.35 and 1.45 Å", "N2": "2 N at 1.29 and 1.35 Å (107° apart)", "N3": "1 N at 1.29 Å and 1 C at 1.36 Å (N–N–C 109°)"}, "lowest_mixture_of_other_formulas": [{"formula": "NH3·H2O", "space_group": "Pbca", "share_of_atoms": 0.467, "formation_energy_eV_per_atom": -0.675}, {"formula": "C", "share_of_atoms": 0.35}, {"formula": "NH4CH2O2N", "space_group": "Ibam", "share_of_atoms": 0.183, "formation_energy_eV_per_atom": -0.731, "structure_is_from": "the Materials Project"}], "energy_above_that_mixture_meV_per_atom": 203}, "structure": {"cell": {"a": 6.391, "b": 7.256, "c": 11.983, "alpha": 99.3, "beta": 97.42, "gamma": 89.5}, "sites": [["C", "2i", 0.0616, 0.2038, 0.4575], ["C", "2i", 0.0577, 0.2903, 0.5693], ["C", "2i", 0.1255, 0.5433, 0.2736], ["C", "2i", 0.1323, 0.6504, 0.3924], ["C", "2i", 0.1246, 0.825, 0.6174], ["C", "2i", 0.2957, 0.2566, 0.9241], ["C", "2i", 0.2808, 0.8964, 0.1954], ["C", "2i", 0.319, 0.6813, 0.4671], ["C", "2i", 0.3149, 0.7679, 0.5791], ["C", "2i", 0.3837, 0.7122, 0.1818], ["C", "2i", 0.4388, 0.3538, 0.8664], ["H", "2i", -0.0087, 0.585, 0.2179], ["H", "2i", 0.0545, 0.2971, 0.0106], ["H", "2i", 0.1068, 0.3938, 0.2729], ["H", "2i", 0.211, 0.1574, 0.4298], ["H", "2i", 0.203, 0.3125, 0.6279], ["H", "2i", 0.1114, 0.8827, 0.1674], ["H", "2i", 0.1529, 0.8997, 0.9357], ["H", "2i", 0.1228, 0.8911, 0.7052], ["H", "2i", 0.204, 0.6896, 0.8995], ["H", "2i", 0.301, 0.9597, 0.2853], ["H", "2i", 0.35, 0.9887, 0.1467], ["H", "2i", 0.4677, 0.6342, 0.4384], ["H", "2i", 0.4593, 0.7867, 0.6382], ["O", "2i", 0.0881, 0.7751, 0.9187], ["O", "2i", 0.1521, 0.3662, 0.9674], ["O", "2i", 0.3108, 0.0891, 0.9281], ["N", "2i", 0.3139, 0.5621, 0.2204], ["N", "2i", 0.4383, 0.4127, 0.1988], ["N", "2i", 0.4127, 0.5361, 0.8537]], "relaxed_in": "r²SCAN+rVV10", "before_relaxation": {"source": "a measured one from the Crystallography Open Database", "space_group": "P-1", "cell": {"a": 6.581, "b": 7.5, "c": 12.337, "alpha": 99.87, "beta": 93.75, "gamma": 91.8}, "sites": [["C", "2i", 0.0096, 0.2029, 0.4414], ["C", "2i", 0.0215, 0.2769, 0.551], ["C", "2i", 0.1233, 0.5709, 0.2792], ["C", "2i", 0.1468, 0.6626, 0.3984], ["C", "2i", 0.1686, 0.8141, 0.6186], ["C", "2i", 0.2853, 0.2569, 0.9216], ["C", "2i", 0.3042, 0.9044, 0.1937], ["C", "2i", 0.3265, 0.6788, 0.4597], ["C", "2i", 0.3362, 0.7538, 0.5711], ["C", "2i", 0.3927, 0.7231, 0.1829], ["C", "2i", 0.4367, 0.3462, 0.8639], ["H", "2i", 0.0149, 0.6262, 0.2414], ["H", "2i", 0.0776, 0.3125, 0.0012], ["H", "2i", 0.0833, 0.4443, 0.2758], ["H", "2i", 0.1271, 0.1639, 0.4083], ["H", "2i", 0.1467, 0.286, 0.5916], ["H", "2i", 0.1641, 0.8916, 0.1654], ["H", "2i", 0.1686, 0.867, 0.9279], ["H", "2i", 0.1761, 0.8673, 0.6927], ["H", "2i", 0.2137, 0.6876, 0.9038], ["H", "2i", 0.3122, 0.9602, 0.27], ["H", "2i", 0.379, 0.9788, 0.1527], ["H", "2i", 0.4443, 0.6396, 0.4271], ["H", "2i", 0.4601, 0.7621, 0.6128], ["O", "2i", 0.1065, 0.7618, 0.918], ["O", "2i", 0.151, 0.366, 0.9649], ["O", "2i", 0.2875, 0.0973, 0.9257], ["N", "2i", 0.3095, 0.5821, 0.2216], ["N", "2i", 0.4214, 0.4334, 0.2008], ["N", "2i", 0.4242, 0.5221, 0.8511]]}}, "measured": ["The calculation began from the structure of COD 2222127 (Zhao, Acta Crystallographica E, 2009, doi:10.1107/S160053680901678X)."], "notes_on_the_results": {"notes": ["DFT reaches this structure both by itself and after a learned potential has taken the relaxation's first steps. No distortion of lower symmetry was looked for, except any that an order of spins or orbitals brings, so the crystal may be unstable against one.", "Its volume ends 9% smaller than in the measured structure from which it began. The calculation leaves out thermal and zero-point expansion.", "The strongest bonds, judged by their lengths, form separate C₁₁H₁₁O₂N₃ and H₂O groups, and the shortest contact between those is H–O at 1.47 Å. Between atoms other than H it is O–O at 2.51 Å.", "No moments survive from a start with parallel spins.", "The band gap is direct, at a point near k = (−0.13, 0.41, 0.12). The conduction bands are as low at a point near k = (0.25, 0.5, −0.08), to within 0.01 eV. Here k is in the reciprocal axes of the conventional cell."]}, "run_times": {"relaxation_and_ground_state": ["The learned potential PET-MAD, first guess at the structure, which DFT may not use (60 atoms): 62 s on 4 vCPUs (AMD EPYC).", "r²SCAN+rVV10 single point, 2 runs (60 atoms, 18 k-points, spin-polarised): 17 to 20 s each on 16 vCPUs (Intel Xeon).", "r²SCAN+rVV10 relaxation, 5 runs (60 atoms): from 10 s (24 k-points, 2 steps) to 48 s (12 k-points, 18 steps) on 16 vCPUs, summing to 2.3 min.", "r²SCAN+rVV10 single point with band energies, 2 runs (60 atoms, 24 k-points): 28 s (bands at 105 k-points) and 31 s (bands at 68 k-points) on 16 vCPUs (Intel Xeon).", "Together these used 67 vCPU-minutes."]}}